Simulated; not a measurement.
{"formula": "Ba5OSe4", "space_group": "I4", "property": "electric field gradients and quadrupole couplings", "method": {"name": "r²SCAN+rVV10", "program": "dft", "known_error": "In our tests on 74 crystals, 83 quadrupole couplings of various elements lay typically 10% from the measured ones, and within 25% four times in five, though small ones can be far off."}, "notes": ["The gradients are for atoms at rest. Vzz is the tensor's principal value of largest size. A coupling is the size of eQVzz/h, for the isotope's tabulated quadrupole moment Q (Stone, IAEA, INDC(NDS)-0833, 2021). A site's number counts its element's sites in the structure's order.", "The remaining notes are on the crystal's structure and ground state.", "The gap in r²SCAN+rVV10 is typically 20 to 30% too narrow, by our tests."], "values": {"sites": {"Ba1": {"Vzz_1e21_V_per_m2": 6.24, "asymmetry": 0.0, "isotope": "137Ba", "quadrupole_coupling_size_MHz": 35.6, "highest_NQR_line_MHz": 17.8}, "Ba2": {"Vzz_1e21_V_per_m2": 3.23, "asymmetry": 0.24, "isotope": "137Ba", "quadrupole_coupling_size_MHz": 18.4, "highest_NQR_line_MHz": 9.29}, "O": {"Vzz_1e21_V_per_m2": -1.11, "asymmetry": 0.0, "Vzz_axis": "along c (towards a neighbouring Ba)", "isotope": "17O", "quadrupole_coupling_size_MHz": 0.688, "highest_NQR_line_MHz": 0.206}, "Se": {"Vzz_1e21_V_per_m2": -2.77, "asymmetry": 0.22}}}, "structure": {"cell": {"a": 10.071, "c": 6.557}, "sites": [["Ba", "2a", 0, 0, 0], ["Ba", "8c", 0.0894, 0.2741, 0.4414], ["O", "2a", 0, 0, 0.3828], ["Se", "8c", 0.093, 0.3008, 0.9374]], "relaxed_in": "r²SCAN+rVV10", "starting_structure": "a calculated one from the Alexandria database"}, "ground_state": {"method": "r²SCAN+rVV10", "program": "dft", "energy_above_hull_meV_per_atom": 85, "magnetic_order": "none"}, "notes_on_the_results": {"notes": ["By Löwdin's projections, O's p orbital along the axis of Vzz holds 1.68 electrons, and the two across it 1.66 each on average. These counts move charge from anions to cations, so they compare only between sites with like neighbours, and to about 0.03 electron. In our tests an imbalance of under 0.2 electron followed the gradient poorly."]}, "run_times": {"this_property": ["r²SCAN+rVV10 single point with electric field gradients (10 atoms, 108 k-points): 36 s on 4 vCPUs (AMD EPYC).", "r²SCAN+rVV10 single point (10 atoms, 108 k-points): 42 s on 4 vCPUs (AMD EPYC).", "Together these used 5.2 vCPU-minutes."]}}